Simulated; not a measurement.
{"formula": "YNiAl", "space_group": "Pnma", "property": "orbital make-up of the electronic states", "method": {"name": "r²SCAN, with Löwdin's projections of the states", "program": "our DFT code", "known_error": "In our tests on 61 crystals, our DFT code and VASP agreed within 0.05 eV on a centre and 1 point on a share nine times in ten, but another choice of orbitals often changes a share by 10 to 60% of itself, and typically moves a centre by 0.1 eV, or by 0.3 for an early metal's d and 0.7 for a metal's p."}, "notes": ["Our DFT code projects the states on free atoms' orbitals, made orthogonal by Löwdin's method, and our own script averages over energy, so counts and shares are approximate.", "A shell's centre is the mean energy of the middle 80% of its filled states, over all its element's atoms, and its marks are the means around their 10% and 90% points. Its count includes its share of the bonds, so a formally empty shell has one too.", "Energies are from the Fermi level, and states are counted down to −12 eV, or −17 for Y 4d and Al 3p. A shell may have gaps between its marks, so its centre is a mean and needn't be a level. Weight in a distant band can pull a mark far out, and the centre too.", "Densities of states are of both spins, and are converged to about 5%, except beside narrow peaks and in dips. Those at the Fermi level are averaged over about 0.1 eV, so beside a steep edge they take in its tail.", "The rest of the states lies in shells that aren't named, such as most elements' outer s, or in no orbital, as between the atoms. Most metals' empty p shells aren't projected on, so their neighbours' counts and shares take in part of that weight.", "The d shell of Y is wide enough to take in part of the neighbours' states, so its weight in the filled states and at the Fermi level can be too high."], "values": {"filled_shells": {"Y 4d": {"electrons_per_atom": 2.2, "centre_eV": -2.36, "lower_mark_eV": -5.2, "upper_mark_eV": -0.5}, "Ni 3d": {"electrons_per_atom": 8.9, "centre_eV": -2.09, "lower_mark_eV": -2.9, "upper_mark_eV": -1.3}, "Al 3p": {"electrons_per_atom": 2.4, "centre_eV": -2.73, "lower_mark_eV": -5.6, "upper_mark_eV": -0.6}}, "states_at_the_fermi_level_per_eV_per_atom": 0.5, "mean_states_per_eV_per_atom_in_ranges_from_the_fermi_level": {"−1.5 to 0 eV": 0.59, "−0.3 to 0 eV": 0.39, "0 to 0.3 eV": 0.57, "0 to 1.5 eV": 0.72}, "shares_at_the_fermi_level_percent": {"Y 4d": 37, "Al 3p": 28, "Ni 3d": 20, "the rest": 15}, "states_at_the_fermi_level_per_eV_per_atom_of_its_element": {"Y 4d": 0.55, "Ni 3d": 0.3, "Al 3p": 0.42}}, "structure": {"cell": {"a": 6.704, "b": 4.261, "c": 7.568}, "sites": [["Y", "4c", 0.036, 0.25, 0.1758], ["Ni", "4c", 0.2755, 0.25, 0.8769], ["Al", "4c", 0.1377, 0.25, 0.5602]], "relaxed_in": "r²SCAN", "starting_structure": "a calculated one from the Alexandria database"}, "ground_state": {"method": "r²SCAN", "program": "our DFT code", "energy_above_hull_meV_per_atom": 0, "magnetic_order": "none"}, "notes_on_the_results": {"notes": ["Within 1.5 eV of the Fermi level the density of states, per eV and atom and averaged over about 0.1 eV, is highest (1.24) at +1.25 eV. Within 1.5 eV of the Fermi level it is lowest (0.34) at −0.30 eV."]}, "run_times": {"this_property": ["Our DFT code, r²SCAN single point with density of states (12 atoms, 240 k-points, 1,440-point k-mesh for the density of states): 38 s on 16 vCPUs (AMD EPYC)."]}}